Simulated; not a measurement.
{"formula": "ZnTiN2", "space_group": "P3m1", "property": "Pockels effect", "method": {"name": "r²SCAN perturbation theory for χ⁽²⁾, the Raman tensors, the Born charges and the vibrations at Γ, in a clamped cell at 0 K and at low optical frequency", "program": "The DFT code, with our own scripts for combining those by Veithen, Gonze and Ghosez's formula", "known_error": "In our tests on three crystals whose gaps in r²SCAN are under 1.5 eV, CdSe's r was 0.9 times the measured one, GaAs's 1.4 times, and CuCl's had the wrong sign."}, "notes": ["r is in Voigt's notation, with x along a and z along c. Symmetry gives the entries that aren't listed, and all change sign in the inverted crystal.", "Each largest value is over all polarisations of the light and directions of the field. The field's sense, which isn't given, is the one that makes r positive, and its parts' signs follow that.", "A field E changes the refractive index n by −n³rE/2.", "A direction in square brackets is a lattice vector's.", "The remaining notes are on the crystal's structure and ground state.", "The gap in r²SCAN is typically 20 to 30% too narrow, by our tests."], "caution": "The crystal's structure or ground state is in some doubt; see the notes after the results.", "values": {"largest_r_pm_per_V": 30.6, "largest_n3r_pm_per_V": 994, "largest_n3r_over_the_permittivity_along_the_field_pm_per_V": 7.64, "of_the_largest_r": {"light_polarised": "along [1 −1 −1]", "field": "along [1 −1 0]", "electrons_part_pm_per_V": 1.14, "ions_part_pm_per_V": 29.4, "clamped_permittivity_along_the_field": 294.0, "vibrations_that_give_most": [{"frequency_cm-1": 64, "part_pm_per_V": 26.9, "kinetic_energy": "61% on Ti and 33% on Zn"}]}, "of_the_largest_n3r": {"light_polarised": "at θ = 52° from z and φ = 30° from x", "field": "at θ = 90° from z and φ = 30° from x", "refractive_index": 3.22, "r_pm_per_V": 29.8, "electrons_part_pm_per_V": 1.19, "ions_part_pm_per_V": 28.6, "vibrations_that_give_most": [{"frequency_cm-1": 64, "part_pm_per_V": 26.3, "kinetic_energy": "61% on Ti and 33% on Zn"}]}, "of_the_largest_n3r_over_the_permittivity": {"light_polarised": "at θ = 52° from z and φ = 24° from x", "field": "at θ = 13° from z and φ = 24° from x", "refractive_index": 3.222, "r_pm_per_V": 6.98, "electrons_part_pm_per_V": -0.01, "ions_part_pm_per_V": 6.99, "clamped_permittivity_along_the_field": 30.5, "vibrations_that_give_most": [{"frequency_cm-1": 64, "part_pm_per_V": 6.1, "kinetic_energy": "61% on Ti and 33% on Zn"}]}, "r_pm_per_V": {"r51": 30.0, "r22": -1.2, "r13": 0.12, "r33": 0.02}, "electrons_parts_pm_per_V": {"r51": 0.84, "r22": -0.59, "r13": 0.62, "r33": -1.81}, "ions_parts_pm_per_V": {"r51": 29.1, "r22": -0.61, "r13": -0.5, "r33": 1.83}, "refractive_indices_for_light_polarised": {"across c": 3.432, "along c": 2.94}}, "structure": {"cell": {"a": 3.065, "c": 5.201}, "sites": [["Zn", "1a", 0, 0, 0], ["Ti", "1b", "1/3", "2/3", 0.4513], ["N", "1a", 0, 0, 0.6289], ["N", "1c", "2/3", "1/3", 0.205]], "relaxed_in": "r²SCAN", "starting_structure": "a calculated one from the Alexandria database"}, "ground_state": {"method": "r²SCAN", "program": "dft", "energy_above_hull_meV_per_atom": 44, "magnetic_order": "none"}, "notes_on_the_results": {"notes": ["The electrons' response keeps r²SCAN's own gap, which is about 1.4 eV on its k-mesh, though a mesh can miss the band edges. The cell is clamped, as above its acoustic resonances, so the part that a piezoelectric strain adds is left out.", "The remaining notes are on the crystal's structure and ground state.", "In a separate calculation of its elastic constants at 0 K, a strain lowered the structure's energy, so it came out mechanically unstable. These values are for it undistorted.", "The crystal lies 44 meV per atom above another structure of this formula, one from the Materials Project in space group Pna2_1."]}, "run_times": {"this_property": ["r²SCAN DFPT Raman tensors and χ⁽²⁾ with their ground state (4 atoms, 320 k-points, 1,008-point k-mesh for the density and further k-points of its own for the field's response): 36 s on 16 vCPUs (AMD EPYC).", "r²SCAN DFPT Γ-point phonons, permittivity and Born charges with their ground state (4 atoms, 375 k-points, further k-points of its own for the field's response): 26 s on 4 vCPUs (Intel Xeon).", "r²SCAN DFPT Γ-point phonons with their ground state (4 atoms, 1,536 k-points): 11 s on 16 vCPUs (AMD EPYC).", "Together these used 14 vCPU-minutes."]}}